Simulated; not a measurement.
{"formula": "Y6ZrO12", "space_group": "R-3", "property": "a calculation that gave no result", "of": {"calculation": "a fit to the energies of spin orders", "settings": {"transition": "Néel"}}, "method": {"name": "a fit to the energies of spin orders, for the crystal as relaxed in r²SCAN", "program": "The DFT code for the ground state"}, "notes": ["The remaining notes are on the crystal's structure and ground state.", "Where the moments lie on non-metals, the gap in r²SCAN can be far narrower than a hybrid functional's.", "r²SCAN can choose the wrong magnetic order, or give one to a crystal that really has none."], "caution": "The crystal's structure or ground state is in some doubt; see the notes after the results.", "structure": {"cell": {"a": 9.9, "c": 9.264}, "sites": [["Y", "18f", 0.0592, 0.265, 0.655], ["Zr", "3a", 0, 0, 0], ["O", "18f", 0.0404, 0.204, 0.8918], ["O", "18f", 0.0482, 0.2269, 0.3976]], "relaxed_in": "r²SCAN", "starting_structure": "a calculated one from the Alexandria database"}, "ground_state": {"method": "r²SCAN", "program": "dft", "energy_above_hull_meV_per_atom": 78, "magnetic_order": "antiferromagnetic", "kind_of_order_is_decided_in_this_method": false}, "notes_on_the_results": {"notes": ["Like atoms have unlike moments in this crystal, so its orders don't differ by their spins' directions alone.", "The remaining notes are on the crystal's structure and ground state.", "The magnetic order is undecided, since the lowest states are too close to rank with confidence.", "In its magnetic order, a distortion strains the crystal by up to 2.0% and shifts atoms by up to 0.10 Å, which is averaged out in the structure that is given."]}}